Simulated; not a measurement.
{"formula": "GdTe2", "space_group": "P4/nmm", "property": "magnetic moments under pressure", "method": {"name": "r²SCAN+rVV10, from cells of slightly less and more volume with the shape and atoms relaxed, at 0 K", "program": "dft", "known_error": "In our tests of r²SCAN on three strongly magnetic metals, the net moment's fall with pressure was within 12% of the measured one in two of them, but three times too small in YFe₂, and in 29 crystals whose d ln m/d ln V was 1 or more, another meta-GGA found no magnetic order in half, and typically differed by a factor of two in the rest."}, "notes": ["The values leave out spin–orbit coupling."], "caution": "The crystal's structure or ground state is in some doubt; see the notes after the results.", "values": {"log_moment_slope_with_log_volume": 0.02, "hydrostatic_bulk_modulus_GPa": 63.5}, "structure": {"origin_choice": 2, "cell": {"a": 4.439, "c": 8.918}, "sites": [["Gd", "2c", 0.25, 0.25, 0.2715], ["Te", "2a", 0.75, 0.25, 0], ["Te", "2c", 0.25, 0.25, 0.6299]], "relaxed_in": "r²SCAN+rVV10", "starting_structure": "a calculated one from the Materials Project"}, "ground_state": {"method": "r²SCAN+rVV10", "program": "dft", "energy_above_hull_meV_per_atom": 6, "magnetic_order": "antiferromagnetic", "kind_of_order_is_decided_in_this_method": false}, "notes_on_the_results": {"notes": ["With 2% less and more volume (steps of 0.02 in ln V), and the shape and atoms relaxed, in the same magnetic order, the pressure changes by +1.32 and −1.22 GPa, which is a bulk modulus of 63.5 GPa. Each 1% of volume changes a by 0.32% and c by 0.36%.", "The integral of the spin density's size, which is 2.42 μB per atom, changes by −0.04% when squeezed and by +0.03% when stretched, so d ln m/d ln V is 0.02.", "The remaining notes are on the crystal's structure and ground state.", "Only estimates put some other structures of this formula higher, so one may still be lower. They rest on stored DFT results in the DFT code's r²SCAN, shifted by a fit to the scale of the DFT code's r²SCAN+rVV10. Only the shift depends on structures that a learned potential relaxed.", "The magnetic order is undecided, since the lowest states are too close to rank with confidence.", "r²SCAN+rVV10 can choose the wrong magnetic order in a metal."]}, "run_times": {"this_property": ["r²SCAN+rVV10 relaxation in a fixed cell, 9 runs (12 atoms, 252 k-points, spin-polarised): from 31 s (3 steps) to 63 s (4 steps) on 16 vCPUs (AMD EPYC), summing to 7.5 min."]}}